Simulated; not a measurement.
{"title": "Selective deposition: the packing of a layer of ethanedithiol [1,2-ethanedithiol] on bare W(110)", "series": [{"series": "Selective deposition: a layer of ethanedithiol [1,2-ethanedithiol] on each surface", "what_changes": "the surface"}, {"series": "Selective deposition: a layer of each inhibitor on bare W(110)", "what_changes": "the inhibitor"}], "layer": "a layer of C₂H₅S₂ from ethanedithiol, held by S–W bonds", "equation": "ethanedithiol → C₂H₅S₂* + ½ H₂", "notation": "A star marks what is bound to the surface.", "method": {"slab": "The slab was cut from the bulk crystal, with 4 atomic layers. The lowest 2 are held at the bulk's places. Its pattern was then repeated in a wider cell. For this record DFT relaxed all but the 42 held atoms of the slab's 84 (W₈₄), in a periodic cell of 12.94 by 12.94 Å at 118° (1.48 nm²) that is 25 Å high.", "dft": "Plane-wave PAW DFT, with a cutoff of 510 eV (around which the plane waves fade out), a 2×2 mesh of k-points shifted from Γ by 0.5 and 0.5 of a step, Gaussian smearing of 0.2 eV and a dipole correction. Each gas is one molecule in a box, at the same cutoff. Structures were converged on r²SCAN+rVV10's own forces, nearly always to 0.04 eV/Å, and to 0.1 unless a doubt says otherwise, by our optimiser, in which a learned potential only chooses the next point. Each energy is then a single point with a search for lower electronic states, magnetic ones included. The values in optB88-vdW, rev-vdW-DF2 and RPBE are such single points on r²SCAN+rVV10's structures, and not those methods' own minima or saddles. RPBE has no dispersion term, so can put a state that dispersion binds, as it does a large adsorbed molecule, far too high.", "form": "Its form is the product of a first reaction on the clean face: a reaction in which its S–H bond parts. Our rule on r²SCAN+rVV10's rates picked it as the likeliest to last, of the forms that were calculated. The hydrogen that it leaves on the face is taken to go as H₂, with no barrier calculated. The fragment may well go on to lose more, which this layer leaves out.", "search": "Molecules were added one at a time, from 597 starts in all, which the potential PET-MAD (PET-MAD-S 1.6, learned from r²SCAN without spin), with D3(BJ) added, relaxed and ranked. The molecules could change their sites, and evenly spaced starts were tried too. The best were also annealed from 450 K with a second learned potential. At each listed coverage DFT took a few steps from the best few of each search, and relaxed the lowest. A lower packing may exist.", "lower_forms": "In r²SCAN+rVV10, the search for a precursor's reactions on this layer found the layer with a hole 0.13 eV lower. DFT relaxed each such form, in which molecules or protons have moved. The energies below are the lowest forms', but the structures, their other properties and the run times are the first search's. RPBE wasn't run on all those forms, so some energies lack it."}, "known_errors": ["This method's transition states missed our check against measurements: r²SCAN+rVV10 put 18 of 19, mostly of small molecules on silicon and metals, lower against the gas than experiments do, and was off by 0.38 eV on average (76% of their mean size, or 3.7 decades in a rate at 250 °C), and rev-vdW-DF2 by 0.30 eV (59%). A second check judged r²SCAN+rVV10's mean errors by pass marks that we fixed beforehand. Its measurements are mostly of small molecules, and its desorptions mostly of weakly bound ones, near 200 K. The 55 free-energy barriers to desorption from metals were 22% off, mostly too high, which passes, but is no better than guessing one value for all (rev-vdW-DF2 was 30% off, mostly too low, and misses). Without Au and Ag r²SCAN+rVV10's error is 32%, which would miss. The 31 on bare oxides and graphite were 18% off, which passes (rev-vdW-DF2 was 29% off, and misses). The 20 prefactors of desorption were 1.5 decades off, mostly too high, which only just passes, but is no better than guessing one value for all. The 16 free-energy barriers to a first reaction on metals were 26% off, mostly too low, which misses (rev-vdW-DF2 was 26% off, mostly too low, and misses). The 14 free-energy barriers to a layer's decomposition on metals were 51% off, mostly too high, which misses, and is no better than guessing one value for all (rev-vdW-DF2 was 50% off, and misses). The worst was four times too high, in a perfect layer that left its fragments no free site, and 3 more layers gave no value. The 10 chances that a precursor reacts at a collision were 4.2 decades off, too high in 8, which misses, and is no better than guessing one value for all (rev-vdW-DF2 was 4.0 decades off, too high in 8, and misses). About half of those references are our estimates from the dose that saturates a face, whereas the calculation is for its best site. The 12 chances that H₂ or CH₄ reacts at a collision with a metal were 1.6 decades off, too high in 12, which passes (rev-vdW-DF2 was 1.0 decades off, too high in 10, and passes). The 43 full layers' densities were 27% off, which misses. On metals the outcome was right for 42 of 43 molecules that react on heating, and 18 of 27 that leave whole, which misses. Another 5 of its slowest cases hadn't ended. No rate was checked for a precursor of Mo, Ru or Hf, on a native oxide, or for any precursor on a layer.", "Of 30 random early layers that were searched again, twice as hard and from another seed, 28 (nine on conductors) were compared in r²SCAN+rVV10, as the other two had since been given another form. The full layer's count changed in 10 (36%), by one molecule in seven and by two in three, so its density is rough. At the same coverage the mean energy of adding moved by 0.05 eV on average (4% of its mean size), either way. The first molecule's moved by over 0.1 eV in five, and by 0.69 eV (32%) at most.", "Every molecule takes one form, that of the first on the clean face, and counts only if it lies about as close to the face as that. Later reactions, such as further bonds to the face or cross-links, are left out, as are the barriers to adding each molecule. The cell holds a whole number of molecules, so the density comes in steps of 0.67 per nm². A real layer has disorder and gaps that so small a cell can't show.", "Energies are electronic ones, extrapolated to no smearing, with no zero-point, thermal or entropy terms and no spin–orbit coupling. They hold for this slab and coverage, and the slab's size wasn't varied for this case.", "These are calculated steps on ideal slabs, and no forecast of whether or where a film grows, even where the methods agree. A rule that we built on such steps called 22 of 50 published cases of selective deposition rightly (44%), where always saying “no selectivity” gets 25."], "coverages": {"about": "An energy of adding is the equation's, for each molecule that was added since the row before, and is negative where that is favourable. Heights are those of each molecule's top atom above the clean face's four highest heavy atoms. The hidden share and the widest opening (a circle's diameter) are of the molecules' van der Waals spheres, seen from straight above. The spacing is the mean distance to the nearest molecule's foot. Charges are Bader's, for each molecule's largest fragment. All but the energies are r²SCAN+rVV10's.", "in_order": [{"molecules": 0, "per_nm2": 0.0, "dipole_e_Å": 0.07, "work_function_eV": 4.96}, {"molecules": 1, "per_nm2": 0.7, "energy_of_adding_eV": {"r²SCAN+rVV10": -3.91, "rev-vdW-DF2": -3.56, "optB88-vdW": -3.42, "RPBE": -2.27}, "bonds_to_the_face": {"S–W": {"for_each_molecule": 5.0, "mean_Å": 2.46}}, "heights_Å": [4.3], "spacing_Å": 12.9, "hidden_share": 0.19, "widest_opening_Å": 9.1, "charge_e": -0.86, "dipole_e_Å": 0.88, "work_function_eV": 3.96}, {"molecules": 2, "per_nm2": 1.3, "bonds_to_the_face": {"S–W": {"for_each_molecule": 5.0, "mean_Å": 2.46}}, "heights_Å": [4.2, 4.3], "spacing_Å": 5.3, "hidden_share": 0.38, "widest_opening_Å": 6.0, "charge_e": -0.95, "dipole_e_Å": 1.42, "work_function_eV": 3.31}, {"molecules": 3, "per_nm2": 2.0, "bonds_to_the_face": {"S–W": {"for_each_molecule": 5.0, "mean_Å": 2.46}}, "heights_Å": [4.2, 4.3, 4.3], "spacing_Å": 6.4, "hidden_share": 0.57, "widest_opening_Å": 4.0, "charge_e": -1.0, "dipole_e_Å": 1.86, "work_function_eV": 2.78}, {"molecules": 4, "per_nm2": 2.7, "bonds_to_the_face": {"S–W": {"for_each_molecule": 4.8, "mean_Å": 2.47}}, "heights_Å": [4.2, 4.2, 4.3, 4.3], "spacing_Å": 5.0, "hidden_share": 0.74, "widest_opening_Å": 3.3, "charge_e": -0.99, "dipole_e_Å": 2.04, "work_function_eV": 2.56}, {"molecules": 5, "per_nm2": 3.4, "is": "the full layer", "bonds_to_the_face": {"S–W": {"for_each_molecule": 4.6, "mean_Å": 2.51}}, "heights_Å": [4.1, 4.2, 4.3, 4.3, 4.4], "spacing_Å": 4.7, "hidden_share": 0.9, "widest_opening_Å": 2.0, "charge_e": -0.94, "dipole_e_Å": 2.07, "work_function_eV": 2.53}]}, "full_layer": {"criterion": "By our own criterion the layer is full once further molecules would each gain over 2.0 eV less than the first, on average. That is, roughly and within bounds of our own, how much more weakly a molecule could bind and still be taken up and stay at 200 °C.", "molecules": 5, "per_nm2": 3.4, "count_by_each_method_among_the_listed_coverages": {"r²SCAN+rVV10": 5, "rev-vdW-DF2": 5, "optB88-vdW": 5, "RPBE": 4}}, "values": [{"quantity": "the energy of adding the first molecule", "eV": {"r²SCAN+rVV10": -3.91, "rev-vdW-DF2": -3.56, "optB88-vdW": -3.42, "RPBE": -2.27}, "agreement": "The slab's 3 methods with dispersion agree on the sign, and span 0.49 eV, or 13% of r²SCAN+rVV10's value. RPBE, without dispersion, has the same sign as r²SCAN+rVV10."}, {"quantity": "the mean energy of adding a molecule, up to the full layer", "eV": {"r²SCAN+rVV10": -3.44, "rev-vdW-DF2": -3.15, "optB88-vdW": -3.05, "RPBE": -1.64}, "agreement": "The slab's 3 methods with dispersion agree on the sign, and span 0.39 eV, or 11% of r²SCAN+rVV10's value. RPBE, without dispersion, has the same sign as r²SCAN+rVV10."}], "notes": ["On a 3×3 mesh of k-points, r²SCAN+rVV10 moves the first molecule's energy by -0.15 eV (4%).", "On a 3×3 mesh of k-points, r²SCAN+rVV10 moves the full layer's mean energy by -0.02 eV (1%)."], "structure": {"about": "The full layer as r²SCAN+rVV10 relaxed it, in Å, without the hydrogens on carbon. The vacuum lies along +z.", "cell_in_the_plane": [[12.94, 0.0], [-5.99, 11.47]], "molecules": ["S 8.89 3.79 14.66; C 8.61 4.93 16.13; C 7.62 6.01 15.85; S 8.26 7.23 14.53; H 9.26 2.73 15.44", "S 4.48 7.69 15.22; C 3.07 8.51 16.15; C 1.93 9.06 15.34; S 0.99 7.70 14.44; H 4.21 6.44 15.66", "S -0.13 4.07 14.70; C 1.08 4.08 16.15; C 2.38 4.84 15.95; S 3.52 3.94 14.78; H -1.19 3.88 15.55", "S 0.32 -1.11 14.67; C -0.77 -0.81 16.15; C -1.51 0.49 15.97; S -2.92 0.33 14.75; H 1.49 -1.06 15.37", "S 6.24 1.41 14.60; C 5.26 0.72 16.10; C 3.91 0.17 15.74; S 4.10 -1.38 14.72; H 6.83 2.29 15.50"], "atoms_of_the_face_that_they_are_bonded_to": "W 2.36 3.80 12.66; W 2.10 6.53 12.62; W -0.60 8.14 12.64; W -0.79 10.92 12.68; W 5.05 2.16 12.63; W 4.82 4.94 12.68; W 4.59 7.69 12.75; W 1.92 9.32 12.66; W 7.64 0.55 12.67; W 7.54 3.29 12.70; W 7.29 5.98 12.62; W 4.39 10.40 12.69; W 10.27 1.63 12.66; W 10.06 4.35 12.64; W -3.06 7.09 12.67; W 7.15 8.76 12.82; W 0.07 0.05 12.62; W -0.16 2.71 12.70; W -0.38 5.42 12.69; W -3.23 9.84 12.64"}, "notes_on_the_results": {"doubts": ["With one more molecule, other bonds changed as DFT relaxed it, so a denser layer of further products may form."]}, "run_times": ["search for a layer's packing with the learned potential PET-MAD and D3(BJ), 7 runs (93 to 147 atoms): 289 to 783 s each on 32 vCPUs (AMD EPYC).", "r²SCAN+rVV10 relaxation, with the learned potential PET-MAD choosing the steps, 6 runs (84 to 138 atoms): 91 to 883 s each on 16 vCPUs (AMD EPYC, Intel Xeon).", "r²SCAN+rVV10 single point, with a search for lower electronic states, 13 runs (84 to 138 atoms): 783 to 3,056 s each on 16 vCPUs (AMD EPYC, Intel Xeon).", "anneals by molecular dynamics, and relaxations with a learned potential, and not DFT, 6 runs (93 to 138 atoms): 95 to 176 s each on one shared H100.", "r²SCAN+rVV10 start of a relaxation, with the learned potential PET-MAD choosing the steps, 27 runs (93 to 138 atoms): 134 to 595 s each on 16 vCPUs (AMD EPYC, Intel Xeon).", "r²SCAN+rVV10 relaxation of a molecule in the DFT code, with the learned potential PET-MAD choosing the steps, 2 runs (2 to 10 atoms): 13 to 46 s each on 8 vCPUs (AMD EPYC, Intel Xeon).", "r²SCAN+rVV10 single point of a molecule in the DFT code, with a search for lower electronic states, 2 runs (2 to 10 atoms): 14 to 30 s each on 8 vCPUs (AMD EPYC, Intel Xeon).", "search for a layer's weakest molecule with the learned potential PET-MAD and D3(BJ) (129 atoms): 30 s on 16 vCPUs (AMD EPYC).", "rev-vdW-DF2 single point, with a search for lower electronic states, 7 runs (84 to 129 atoms): 314 to 1,627 s each on 16 vCPUs (AMD EPYC, Intel Xeon).", "optB88-vdW single point, with a search for lower electronic states, 7 runs (84 to 129 atoms): 299 to 1,993 s each on 16 vCPUs (AMD EPYC, Intel Xeon).", "RPBE single point, with a search for lower electronic states, 7 runs (84 to 129 atoms): 415 to 1,698 s each on 16 vCPUs (AMD EPYC, Intel Xeon).", "rev-vdW-DF2 single point of a molecule in the DFT code, with a search for lower electronic states, 2 runs (2 to 10 atoms): 14 to 63 s each on 8 vCPUs (AMD EPYC, Intel Xeon).", "optB88-vdW single point of a molecule in the DFT code, with a search for lower electronic states, 2 runs (2 to 10 atoms): 14 to 63 s each on 8 vCPUs (AMD EPYC, Intel Xeon).", "RPBE single point of a molecule in the DFT code, with a search for lower electronic states, 2 runs (2 to 10 atoms): 7 to 31 s each on 8 vCPUs (AMD EPYC, Intel Xeon).", "r²SCAN+rVV10 single point, with a search for lower electronic states (129 atoms): 597 s on 32 vCPUs (AMD EPYC)."]}